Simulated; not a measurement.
{"formula": "Rb5RuO4", "space_group": "P4/nmm", "property": "band gap", "method": {"name": "HSE06, without phonons or spin–orbit coupling", "program": "dft", "known_error": "In our one test on a magnet of a 4d or 5d metal HSE06's gap was about 2 eV wider than the measured one, and in 44 magnetic insulators of 3d metals it missed by 0.7 eV on average."}, "notes": ["Whether the gap is direct is judged in the zone of the magnetic cell, which is twice as large as the crystal's primitive cell and folds its bands.", "The remaining notes are on the crystal's structure and ground state.", "Without a U, r²SCAN+rVV10 can turn an insulating oxide or halide with moments into a metal.", "r²SCAN+rVV10 can give a metal moments that are too large, or that the real one lacks, and can choose the wrong order."], "caution": "Some of these results are doubtful; see the notes after them.", "structure": {"origin_choice": 2, "cell": {"a": 8.961, "c": 8.421}, "sites": [["Rb", "2c", 0.25, 0.25, 0.1125], ["Rb", "8j", 0.0189, 0.0189, 0.8022], ["Ru", "2a", 0.75, 0.25, 0], ["O", "8i", 0.25, 0.5383, 0.0127]], "relaxed_in": "r²SCAN+rVV10", "starting_structure": "a calculated one from the Alexandria database"}, "values": {"band_gap_eV": 0.07, "gap_type": "indirect", "least_direct_gap_eV": 0.19}, "ground_state": {"method": "r²SCAN+rVV10", "program": "dft", "energy_above_hull_meV_per_atom": 54, "band_gap_eV": 0.0, "magnetic_order": "antiferromagnetic", "kind_of_order_is_decided_in_this_method": false}, "notes_on_the_results": {"notes": ["HSE06 can hold up moments and open a false gap in a compound of a 4d or 5d metal that is really a metal, as many ruthenates and molybdates are.", "The remaining notes are on the crystal's structure and ground state.", "The magnetic order is undecided, since the lowest states are too close to rank with confidence.", "The ground state leaves out spin–orbit coupling, which is strong on Ru, and can change or remove the moments, and with them the order and any gap."]}, "run_times": {"this_property": ["HSE06 single point with band energies, 4 runs (40 atoms, 4 k-points, spin-polarised): from 67 s (bands at 3 k-points) to 2.1 min (bands at 5 k-points) on 32 vCPUs (Intel Xeon), summing to 6.0 min.", "PBEsol+U single point, 2 runs (40 atoms, 4 k-points, spin-polarised): 41 to 51 s each on 4 vCPUs (Intel Xeon).", "PBEsol+U search for the lowest filling of the orbitals (40 atoms, 4 k-points, spin-polarised, light settings): 9.4 min on 16 vCPUs (Intel Xeon).", "Together these used 5.8 vCPU-hours."]}}